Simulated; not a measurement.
{"formula": "CsCuCrCl6", "space_group": "C2", "property": "refractive index and optical absorption", "method": {"name": "r²SCAN+U+rVV10 by independent particles, moved to HSE06's gap, without excitons, local fields, phonons or spin–orbit coupling", "program": "dft", "known_error": "We have no test on magnets, and in our tests on 54 other crystals with direct gaps over 1.2 eV, it missed the refractive index measured below the gap by 3% on average."}, "notes": ["The onsets share the error of HSE06's gap. In our tests on 44 magnetic insulators of 3d metals, HSE06 missed the measured gap, mostly an edge of absorption, by 0.7 eV on average, and was usually too wide.", "The remaining notes are on the crystal's structure and ground state.", "r²SCAN binds monovalent Cu in halides too weakly against divalent Cu and the metal, by 0.3 to 0.5 eV for each Cu atom in our tests against measurement. So it makes the real CuCl, CuBr and CuI unstable, and halides with less Cu too stable.", "r²SCAN+U+rVV10 can choose the wrong magnetic order, or give one to a crystal that really has none."], "caution": "Some of these results are doubtful; see the notes after them.", "structure": {"cell": {"a": 6.394, "b": 10.364, "c": 7.787, "beta": 92.9}, "sites": [["Cs", "2a", 0, 0, 0], ["Cu", "2b", 0, 0.3052, 0.5], ["Cr", "2b", 0, 0.6425, 0.5], ["Cl", "4c", 0.128, 0.4687, 0.6758], ["Cl", "4c", 0.1588, 0.7865, 0.6931], ["Cl", "4c", 0.1893, 0.1499, 0.6536]], "relaxed_in": "r²SCAN+U+rVV10 (U = 1 eV on Cr)", "starting_structure": "a calculated one from the Alexandria database"}, "values": {"refractive_index_at_long_wavelengths": 1.76, "electronic_permittivity": 3.08, "refractive_index_at_589_nm": 1.8, "refractive_index_at_589_nm_by_polarisation": {"at 37° from c": 1.73, "at 40° from a": 1.81, "along b": 1.86}, "birefringence_at_long_wavelengths": 0.105, "birefringence_at_589_nm": 0.134, "abbe_number": 19, "onset_of_direct_absorption_at_1_per_μm_eV": 2.9, "onset_above_band_gap_eV": 0.03, "onset_of_direct_absorption_at_10_per_μm_eV": 3.69, "direct_absorption_at_589_nm_per_μm": 0, "efficiency_of_an_ideal_solar_cell_0.5_μm_thick_by_direct_absorption_percent": 2.6}, "ground_state": {"method": "r²SCAN+U+rVV10", "program": "dft", "energy_above_hull_meV_per_atom": 61, "magnetic_order": "antiferromagnetic"}, "notes_on_the_results": {"notes": ["Every transition is moved up by 1.93 eV, which makes the least direct gap 2.90 eV, as in HSE06. The band gap in HSE06 is 2.87 eV, and without phonons nothing is absorbed between the two.", "The transition across r²SCAN+U+rVV10's least direct gap is forbidden or nearly so: its Kane energy 2|p|²/m is under 0.01 eV. No transition at that point up to 3.0 eV higher has a mean Kane energy of 1 eV.", "Some polarisation reaches 1 per μm at 2.90 eV, and each has done so by 3.28 eV. But they don't all reach it at once until 3.86 eV.", "Up to 10 eV, the mean ε₂, smoothed by 0.1 eV, has 6 peaks, of which the lowest in energy and the most prominent are 1.2 at 4.0 eV, 1.3 at 4.9 eV, 2.9 at 6.7 eV and 2.0 at 7.8 eV.", "Sunlight (AM1.5G) offers 2.6 mA/cm² above the band gap of 2.87 eV, of which a film 500 nm thick on a mirror, with no reflection at its front, absorbs 1.1. With only the radiative loss of a perfect absorber with that gap, a film's efficiency would be 2.6%. That is as uncertain as the absorption near the edge.", "The shift exceeds the gap that it corrects, so the strength of the absorption near the edge is uncertain. Where that absorption is strong, the index is uncertain too, even at long wavelengths. In a magnet one shift for all transitions is crude, and those within an ion's own shell, which colour many such crystals, are missing.", "The remaining notes are on the crystal's structure and ground state.", "The crystal's relaxation began in space group P312 with 9 atoms in the primitive cell, and didn't keep that symmetry.", "The crystal has moments on Cu, which has no U, and in our tests on such compounds the gap in r²SCAN+U+rVV10 was typically a third of HSE06's."]}, "run_times": {"this_property": ["HSE06 single point with band energies (18 atoms, 18 k-points, bands at 4 k-points, spin-polarised): 53 s on 16 vCPUs (Intel Xeon).", "r²SCAN+U+rVV10 single point with independent-particle optics (18 atoms, 80 k-points, 20-point k-mesh for the optics, 185 bands, k·p interpolation between the k-points, spin-polarised): 1.9 min on 16 vCPUs (Intel Xeon).", "r²SCAN+U+rVV10 single point with independent-particle optics (18 atoms, 80 k-points, 1 k-point for the optics, 39 empty bands, spin-polarised): 2.2 min on 16 vCPUs (Intel Xeon).", "Together these used 80 vCPU-minutes."]}}